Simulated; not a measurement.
{"material": "amorphous SiO₂/largely crystalline HfO₂ with an oxide layer of 75% Ge and 25% Mg", "family": "dipole layers between amorphous silica and largely crystalline hafnia", "design": {"dopant": "Mg", "codopant": "Ge", "share": 75}, "added_cations_1e14_per_cm2": {"Ge": 5.44, "Mg": 1.81}, "method": "Learned potentials made this structure. NEP89 quenched the two films, and PET-MAD relaxed them, and then, with every mass set to 25 u, melted the middle of the stack at 5000 K, held it at 3200 K for 4.5 ps, cooled it to 1400 K in 9 ps and then to 100 K, and relaxed it. r²SCAN at 500 eV (PAW, Γ point, dipole correction) then relaxed it for up to 12 steps, towards 0.12 eV/Å. Atoms tagged 0 stayed where the potentials put them, and those tagged 2 moved as one body. The undoped stacks' and crystalline oxides' values were calculated beforehand in the DFT code, with the same PAW files. A threshold shift is the vacuum step of a blank, which is the same stack with a layer of HfO₂, less this stack's.", "check_against_measurements": "This method missed its check: for six elements, differences between mean shifts were 0.32 V off, where 0.25 was allowed and predicting no change gives 0.44. That supports a large change's direction, and not its size. The other quantities are unchecked. No measured shift was compared for Ge.", "limits": "There is no silicon channel, gate metal or fixed charge, and the layer was put at the interface by hand. The potentials have no explicit long-range electrostatics. PET-MAD's energies favour large dipoles more than r²SCAN's do, so it probably exaggerates differences between layers. The slab's free faces can set its gap. The melt's height is fixed by an assumed volume for each oxide, which the added thickness mostly repeats.", "note": "This is one small glass. Its step scatters from glass to glass by 0.6 to 1.2 V, depending on the layer, so only the mean of many is a prediction. A state's shares are as the DFT code divides it among the atoms, and another division would give other shares.", "zero_of_the_shifts": "The blank only adds HfO₂ to HfO₂, which should shift nothing, yet its vacuum step lies 0.26 ± 0.05 V from that of the stack with no layer, for an unknown cause. So the zero of these shifts is unsure by about that much, and those from the blank were mostly more negative than the measured ones. This layer's mean shift is negative from the blank and positive from the stack with no layer, so the calculation doesn't show which way it moves a threshold.", "threshold_shift_of_all_cells_V": {"mean": -0.193, "standard_error": 0.07, "cells": 127, "mean_from_the_stack_with_no_layer": 0.063}, "r2SCAN": {"vacuum_step_hafnia_less_silica_eV": -0.995, "slab_gap_eV": 4.123, "highest_filled_state_shares": {"O": 0.95, "Si": 0.0, "Hf": 0.05, "Ge": 0.0, "Mg": 0.0}, "lowest_empty_state_shares": {"O": 0.57, "Si": 0.02, "Hf": 0.22, "Ge": 0.18, "Mg": 0.01}, "threshold_shift_V": -0.835, "largest_force_left_eV_per_angstrom": 0.098, "dopants": {"Ge": {"effective_coordination_number": 3.91, "oxygen_bond_angstrom": 1.764, "share_of_its_oxygens_on_Si": 0.27, "share_of_its_oxygens_on_Hf": 0.68}, "Mg": {"effective_coordination_number": 4.63, "oxygen_bond_angstrom": 2.062, "share_of_its_oxygens_on_Si": 0.0, "share_of_its_oxygens_on_Hf": 0.9}}, "Si_O_Si_bridges": 44, "oxygens_on_one_Si": 8, "O_O_bonds": 0}, "structure_from_the_learned_potentials": {"cell_angstrom": [10.5, 10.5, 29.0], "elements": "O O Si O O Si O O O O Si Si O Si O O Si Si Si O Si O O O Si Si O O O O Si Si O O O O Si O O O O O Si O Si Si O Si O O O O Si O O O O O O O O Si O Si Si Si O O Si O O O O O Hf O O O O O O Hf Hf Hf Hf O Hf Hf O O O O O O O Hf O Hf O O O O O O Hf O Hf Hf O O Hf O Hf O O O O O Hf Hf Hf O O Hf O O O Hf O O O Hf Hf O O Hf O O O O Hf Hf O O O O Ge Mg O Ge O O O O O O Ge O Ge Mg O Ge O O Ge O", "tags": "1001110011011110011100101001010001101000000101000011000101100111111101012112212121111221111122222121122112221122212211111111222211122122121122221111111111111111111111", "positions_angstrom": [[1.571, 4.402, 9.575], [4.109, 6.675, 7.472], [1.584, 4.051, 7.995], [9.094, 10.16, 12.134], [6.416, 3.524, 10.65], [1.065, 5.194, 12.98], [2.352, 7.379, 5.718], [8.678, 5.124, 7.612], [2.817, 2.242, 10.186], [8.859, 3.521, 9.725], [1.629, 8.667, 6.439], [8.999, 6.211, 12.338], [2.152, 9.281, 13.082], [1.516, 8.958, 9.613], [6.521, 0.361, 12.313], [1.655, 8.47, 8.065], [7.398, 9.168, 8.528], [3.12, 8.338, 12.1], [8.046, 0.809, 12.635], [4.781, 4.669, 13.416], [3.836, 0.393, 6.297], [2.869, 3.189, 7.527], [3.566, 6.882, 12.641], [0.127, 3.354, 7.831], [5.015, 6.156, 12.755], [7.943, 5.652, 6.248], [7.91, 9.407, 5.428], [10.478, 9.005, 10.141], [6.96, 10.434, 7.608], [2.34, 8.061, 10.699], [5.672, 6.67, 7.892], [6.789, 10.482, 5.987], [5.194, 10.15, 5.747], [2.202, 10.414, 9.679], [4.532, 9.116, 11.928], [5.534, 3.272, 6.653], [9.084, 9.048, 10.96], [0.074, 8.82, 5.951], [6.182, 8.06, 8.587], [6.534, 6.389, 6.56], [7.602, 4.289, 5.376], [2.514, 9.981, 6.045], [3.943, 3.288, 6.297], [4.788, 0.61, 10.324], [9.007, 8.393, 6.154], [4.997, 0.166, 11.866], [3.984, 0.674, 7.902], [2.973, 6.073, 6.466], [8.116, 2.613, 7.278], [3.692, 1.853, 5.543], [9.859, 0.572, 18.161], [0.305, 4.102, 13.94], [9.042, 3.619, 8.126], [3.614, 4.779, 5.643], [7.008, 1.477, 5.343], [5.736, 6.039, 11.329], [8.846, 6.849, 5.601], [8.934, 6.513, 13.985], [8.667, 7.596, 11.572], [8.65, 8.45, 7.752], [5.913, 5.393, 8.86], [3.45, 0.915, 9.452], [8.344, 2.233, 11.936], [7.981, 3.536, 11.076], [2.6, 3.79, 10.637], [5.534, 4.828, 10.297], [0.02, 5.835, 11.925], [4.0, 4.48, 10.352], [7.038, 2.917, 6.112], [7.881, 9.556, 9.993], [1.665, 5.462, 7.217], [2.126, 4.269, 12.128], [0.484, 5.945, 23.651], [9.019, 7.749, 18.294], [2.696, 3.947, 19.481], [8.124, 7.686, 21.642], [5.404, 0.691, 21.837], [7.851, 4.069, 15.362], [8.168, 2.434, 23.597], [2.044, 9.69, 18.664], [0.479, 2.445, 23.656], [3.159, 9.422, 16.721], [0.198, 7.593, 15.146], [5.74, 7.711, 15.363], [5.003, 5.781, 18.073], [0.477, 9.448, 23.657], [6.876, 4.185, 23.224], [2.914, 7.836, 19.532], [1.073, 7.371, 19.025], [2.797, 0.536, 15.458], [7.715, 0.928, 16.834], [4.674, 5.786, 15.96], [8.124, 4.183, 21.639], [8.168, 9.431, 23.603], [5.403, 4.19, 21.834], [1.626, 7.696, 23.228], [0.154, 0.693, 21.84], [3.322, 0.7, 19.486], [2.874, 7.702, 21.641], [4.105, 2.481, 20.058], [9.7, 9.547, 20.102], [8.124, 0.682, 21.644], [5.403, 7.694, 21.836], [6.519, 6.446, 19.413], [7.124, 2.874, 16.835], [0.152, 7.695, 21.841], [4.288, 2.441, 22.123], [6.875, 7.686, 23.227], [6.692, 9.39, 15.319], [3.761, 5.904, 19.82], [1.624, 0.695, 23.231], [8.173, 5.93, 23.597], [9.539, 2.44, 22.126], [6.389, 4.337, 18.061], [5.727, 2.439, 23.651], [2.92, 9.447, 23.602], [9.958, 6.14, 16.312], [9.356, 2.501, 20.008], [7.846, 4.097, 19.539], [0.047, 9.102, 18.363], [0.029, 2.573, 18.186], [5.307, 2.934, 15.824], [1.332, 8.496, 16.464], [8.172, 0.541, 19.441], [2.875, 4.194, 21.638], [2.925, 5.946, 23.592], [2.922, 2.449, 23.6], [9.541, 5.94, 22.125], [0.883, 4.394, 18.763], [3.994, 8.584, 15.209], [7.176, 9.304, 19.484], [9.537, 9.442, 22.129], [6.873, 0.686, 23.228], [7.165, 6.642, 16.376], [5.731, 5.939, 23.648], [4.292, 5.942, 22.12], [9.024, 5.837, 19.991], [0.153, 4.19, 21.84], [9.475, 9.2, 15.552], [4.106, 9.422, 20.095], [1.629, 4.193, 23.226], [4.287, 9.443, 22.127], [5.726, 9.439, 23.655], [2.874, 0.7, 21.645], [1.37, 6.444, 13.991], [2.852, 3.435, 15.185], [8.376, 5.687, 15.577], [10.251, 6.0, 18.416], [6.066, 6.996, 13.617], [7.815, 7.621, 19.629], [7.049, 2.166, 18.993], [4.099, 0.553, 17.659], [0.546, 2.438, 16.256], [3.717, 4.176, 17.84], [1.285, 1.552, 13.516], [8.88, 3.816, 17.812], [8.122, 10.317, 15.529], [1.873, 2.055, 18.917], [1.19, 2.838, 14.721], [3.607, 2.134, 16.597], [8.279, 0.984, 14.219], [2.585, 0.388, 13.727], [4.066, 7.737, 17.823], [8.153, 4.903, 11.944], [4.43, 4.291, 15.078], [3.998, 0.981, 12.874]]}, "structure_after_r2SCAN": {"cell_angstrom": [10.5, 10.5, 29.0], "elements": "O O Si O O Si O O O O Si Si O Si O O Si Si Si O Si O O O Si Si O O O O Si Si O O O O Si O O O O O Si O Si Si O Si O O O O Si O O O O O O O O Si O Si Si Si O O Si O O O O O Hf O O O O O O Hf Hf Hf Hf O Hf Hf O O O O O O O Hf O Hf O O O O O O Hf O Hf Hf O O Hf O Hf O O O O O Hf Hf Hf O O Hf O O O Hf O O O Hf Hf O O Hf O O O O Hf Hf O O O O Ge Mg O Ge O O O O O O Ge O Ge Mg O Ge O O Ge O", "tags": "1001110011011110011100101001010001101000000101000011000101100111111101012112212121111221111122222121122112221122212211111111222211122122121122221111111111111111111111", "positions_angstrom": [[1.644, 4.35, 9.582], [4.109, 6.675, 7.472], [1.584, 4.051, 7.995], [9.248, 10.049, 12.08], [6.495, 3.444, 10.605], [1.24, 4.991, 13.004], [2.352, 7.379, 5.718], [8.678, 5.124, 7.612], [2.874, 2.151, 10.155], [8.912, 3.519, 9.723], [1.629, 8.667, 6.439], [9.139, 6.032, 12.396], [2.402, 9.07, 13.084], [1.62, 8.83, 9.648], [6.689, 0.171, 12.192], [1.655, 8.47, 8.065], [7.398, 9.168, 8.528], [3.317, 8.141, 12.044], [8.177, 0.676, 12.555], [5.038, 4.465, 13.387], [3.836, 0.393, 6.297], [2.869, 3.189, 7.527], [3.805, 6.723, 12.636], [0.127, 3.354, 7.831], [5.244, 5.99, 12.799], [7.943, 5.652, 6.248], [7.91, 9.407, 5.428], [10.582, 8.846, 10.152], [6.96, 10.434, 7.608], [2.455, 7.867, 10.68], [5.672, 6.67, 7.892], [6.789, 10.482, 5.987], [5.194, 10.15, 5.747], [2.344, 10.264, 9.785], [4.691, 8.951, 11.758], [5.534, 3.272, 6.653], [9.185, 8.888, 10.957], [0.074, 8.82, 5.951], [6.182, 8.06, 8.587], [6.534, 6.389, 6.56], [7.602, 4.289, 5.376], [2.514, 9.981, 6.045], [3.943, 3.288, 6.297], [4.903, 0.554, 10.28], [9.007, 8.393, 6.154], [5.162, -0.0, 11.777], [3.984, 0.674, 7.902], [2.973, 6.073, 6.466], [8.116, 2.613, 7.278], [3.692, 1.853, 5.543], [10.387, 0.155, 18.213], [0.675, 3.922, 14.109], [9.042, 3.619, 8.126], [3.614, 4.779, 5.643], [7.008, 1.477, 5.343], [5.905, 5.93, 11.341], [8.846, 6.849, 5.601], [9.154, 6.306, 14.042], [8.855, 7.436, 11.628], [8.65, 8.45, 7.752], [5.913, 5.393, 8.86], [3.522, 0.824, 9.471], [8.437, 2.114, 11.871], [8.044, 3.45, 11.078], [2.694, 3.696, 10.604], [5.617, 4.761, 10.284], [0.114, 5.52, 11.973], [4.09, 4.391, 10.334], [7.038, 2.917, 6.112], [7.96, 9.402, 10.004], [1.665, 5.462, 7.217], [2.279, 4.092, 12.123], [1.028, 5.516, 23.688], [9.563, 7.344, 18.39], [3.255, 3.53, 19.508], [8.668, 7.257, 21.679], [5.948, 0.262, 21.874], [8.308, 3.823, 15.407], [8.713, 2.005, 23.634], [2.591, 9.281, 18.74], [1.023, 2.016, 23.693], [3.496, 9.114, 16.724], [0.493, 7.423, 15.113], [6.029, 7.424, 15.504], [5.566, 5.371, 18.056], [1.021, 9.019, 23.694], [7.421, 3.757, 23.261], [3.514, 7.419, 19.539], [1.668, 6.948, 19.03], [3.185, 0.214, 15.466], [8.263, 0.609, 16.766], [5.092, 5.412, 15.982], [8.669, 3.754, 21.676], [8.713, 9.002, 23.64], [5.948, 3.762, 21.871], [2.17, 7.267, 23.265], [0.698, 0.264, 21.877], [3.891, 0.297, 19.516], [3.418, 7.273, 21.678], [4.672, 2.062, 20.089], [10.207, 9.141, 20.17], [8.668, 0.254, 21.681], [5.948, 7.265, 21.873], [7.098, 6.006, 19.458], [7.656, 2.535, 16.824], [0.696, 7.266, 21.878], [4.833, 2.012, 22.16], [7.419, 7.257, 23.264], [7.006, 9.092, 15.382], [4.34, 5.493, 19.825], [2.168, 0.267, 23.268], [8.718, 5.501, 23.634], [10.084, 2.011, 22.162], [6.912, 3.919, 18.102], [6.272, 2.01, 23.688], [3.464, 9.018, 23.638], [10.33, 5.942, 16.31], [9.893, 2.085, 20.048], [8.394, 3.723, 19.574], [0.601, 8.692, 18.488], [0.565, 2.172, 18.254], [5.805, 2.616, 15.764], [1.586, 8.319, 16.502], [8.711, 0.164, 19.495], [3.419, 3.765, 21.675], [3.469, 5.517, 23.629], [3.466, 2.02, 23.637], [10.086, 5.511, 22.162], [1.449, 3.986, 18.785], [4.263, 8.21, 15.223], [7.689, 8.924, 19.526], [10.082, 9.014, 22.166], [7.417, 0.257, 23.265], [7.483, 6.322, 16.512], [6.275, 5.51, 23.685], [4.836, 5.514, 22.156], [9.632, 5.352, 20.03], [0.698, 3.762, 21.877], [9.786, 9.0, 15.134], [4.671, 9.01, 20.122], [2.173, 3.764, 23.263], [4.831, 9.014, 22.164], [6.271, 9.01, 23.692], [3.419, 0.271, 21.682], [1.587, 6.316, 13.88], [3.304, 3.102, 15.196], [8.74, 5.462, 15.646], [10.805, 5.595, 18.44], [6.295, 6.775, 13.71], [8.315, 7.26, 19.675], [7.606, 1.755, 18.999], [4.551, 0.18, 17.635], [1.04, 2.135, 16.323], [4.27, 3.748, 17.862], [1.59, 1.342, 13.586], [9.413, 3.417, 17.837], [8.426, 10.065, 15.378], [2.399, 1.634, 19.005], [1.602, 2.627, 14.786], [4.12, 1.793, 16.581], [8.353, 0.825, 14.148], [2.86, 0.15, 13.747], [4.615, 7.371, 17.787], [8.215, 4.767, 12.016], [4.878, 3.955, 15.044], [4.236, 0.771, 12.872]]}, "run_times": ["melt and quench of 2 cells with the learned potential PET-MAD, 64 runs (166 atoms): 1,960 to 6,501 s each on 4 vCPUs (AMD EPYC, Intel Xeon).", "r²SCAN relaxation, 128 runs (166 atoms): 92 to 930 s each on 16 vCPUs (AMD EPYC, Intel Xeon).", "HSE06 single point, 4 runs (166 atoms): 463 to 975 s each on 16 vCPUs (AMD EPYC, Intel Xeon)."]}